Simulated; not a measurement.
{"step": "(MeCp)* → cyclo[C(CH2)CHCHCHCH]* + H*", "abbreviations": {"MeCp": "methylcyclopentadienyl, C6H7"}, "face": "Ir(100)", "about": "Part of a network of reactions for the thermal atomic layer deposition of Ir on itself. The slab was cut from the crystal at rev-vdW-DF2's lattice (a = 3.859 Å), and is 7.7 Å thick, with its lowest 60% of atoms held. In rev-vdW-DF2 its surface energy is 22% above that of the lowest face that was tried, (111). In rev-vdW-DF2's tests of this slab with Cl, CO and an adatom, a finer k-mesh than the energies' moved an energy of adsorption by up to 0.009 eV (0.5%), a wider cell (where the site was the same) by 0.02 eV (0.9%), and more held layers by 0.06 eV (3.3%), where the percentages are of those energies' mean size. This face is as it was cut. A real clean Ir(100) takes on a denser, nearly hexagonal top layer, which many adsorbates undo, and which wasn't calculated.", "method": "Plane-wave PAW DFT in our DFT code. rev-vdW-DF2 made the structures and vibrations, from starts that learned potentials proposed, and r²SCAN+rVV10, optB88-vdW and RPBE are single points on those structures. optB88-vdW is close kin to rev-vdW-DF2, so their agreement shows little, and RPBE has no dispersion, so it binds large fragments too weakly. A star marks what is adsorbed. Each fragment is alone in its cell on a clean face, where a film that grows is crowded and rough. Energies are electronic, with no zero-point energy unless they say so. The slab is Ir80, with its lowest 48 atoms held, in a cell of 1.19 nm² by 25 Å, with a dipole correction. Its k-mesh is 2×2 shifted for structures and 3×3 shifted for energies, which are extrapolated from a Gaussian smearing of 0.2 eV. Each energy had a search for lower electronic states. rev-vdW-DF2's also tested for a magnet, and the other methods have spin only where it found one. Wavenumbers are with the slab held still, so by the reduced mass the stretch of a bond to one of its atoms is too low, by up to about half where that atom is much the lighter. Reactants and products are each at their lowest found, and apart, from runs that aren't among those timed here. Atoms count as bonded within 1.22 times the sum of their covalent radii plus 0.1 Å, and hollows of different stacking aren't told apart.", "search": "The learned potential PET-MAD began 18 scans and 40 guesses with the bonds half made, and refined the lowest, which it also tried at 24 other places. Another learned potential climbed from 32 copies of the lowest tops. DFT tried 2 of the lowest paths, and a lower one may exist. Moves between sites and conformers are taken to be faster than the step. One calculator jumped between all these structures, which is the likely cause of any warning on its trajectory's energy.", "known_errors": ["Against 15 barriers of small molecules on Ru, Rh, Ir and NiAl, derived from measurements (three are those of functionals that match molecular beams, one of them RPBE), the mean absolute error was 0.41 eV (46% of the mean size) in rev-vdW-DF2, 0.50 (55%) in r²SCAN+rVV10, 0.35 (39%) in optB88-vdW and 0.16 (18%) in RPBE. On average rev-vdW-DF2 put the 7 from the gas 0.56 eV (77%) too low, the 5 splittings on the surface 0.29 eV (31%) too low and the 3 recombinations 0.28 eV (22%) too high. In rev-vdW-DF2, 29 differences between them of over 0.2 eV (0.87 on average) were 58% off, and 86% had the right sign. So rev-vdW-DF2 missed our pass mark (0.2 eV and 25%, with differences under 50% off and 85% right in sign). RPBE met it. Trends between faces are barely tested. No measured case had a halogen, a precursor or a large ligand, or was on Mo or a silicide.", "A random 162 steps were searched again on PET-MAD alone, about three times as hard and from another seed. In rev-vdW-DF2 its top was over 0.1 eV lower (about 14% of a typical barrier) in 24, and that much higher in 11. Only 10 of the lower ones were converged saddles that lead to the products, and those were at most 0.5 eV lower.", "As a test of the program alone, VASP made r²SCAN+rVV10 single points on the same structures for 1099 steps of smaller fragments without spin. Its barriers differed from our DFT code's by a mean 0.004 eV (0.6% of their mean size), and by at most 0.03."], "outcome": "The top is a saddle that was converged on DFT's forces, with a negative curvature along its mode. DFT relaxations from its two sides gave the structures before and after it. Those could stop at 0.05 eV/Å, so either may be a shelf and no true minimum.", "top_above_the_reactants_eV": {"rev-vdW-DF2": 0.55, "r²SCAN+rVV10": 0.52, "optB88-vdW": 0.62, "RPBE": 0.67, "range": "0.15 eV, 25% of their mean size (0.10 eV without RPBE)"}, "reaction_energy_eV": {"rev-vdW-DF2": -0.45, "r²SCAN+rVV10": -0.57, "optB88-vdW": -0.39, "RPBE": -0.3, "range": "0.27 eV, 63% of their mean size (0.18 eV without RPBE)", "signs": "agree"}, "rates": {"about": "By transition-state theory, at kT/h over the highest in free energy of the top and the two sides, with no tunnelling, diffusion or count of equivalent paths. Where two fragments meet, a constant is per site, and is to be multiplied by both coverages. The adsorbate's atoms vibrate harmonically on a rigid slab, with imaginary modes and those under 50 cm⁻¹ raised to that, which understates the entropy of what is loosely bound.", "°C": [200, 300, 400], "forward": {"rev-vdW-DF2_zero_point_change_to_the_top_eV": -0.11, "rev-vdW-DF2_prefactor_over_the_top_at_300_°C_per_s": "2.2e+12", "log10_rate_constant_per_s": {"rev-vdW-DF2": [7.6, 8.5, 9.1], "r²SCAN+rVV10": [8.0, 8.8, 9.3], "optB88-vdW": [6.8, 7.8, 8.5], "RPBE": [6.3, 7.4, 8.2], "range": [1.7, 1.4, 1.1], "range_without_RPBE": [1.2, 1.0, 0.8]}}, "backward": {"rev-vdW-DF2_zero_point_change_to_the_top_eV": 0.0, "rev-vdW-DF2_prefactor_over_the_top_at_300_°C_per_s": "8.6e+12", "log10_rate_constant_per_s": {"rev-vdW-DF2": [2.2, 4.1, 5.4], "r²SCAN+rVV10": [1.3, 3.4, 4.8], "optB88-vdW": [2.0, 4.0, 5.3], "RPBE": [2.6, 4.4, 5.7], "range": [1.3, 1.0, 0.9], "range_without_RPBE": [0.9, 0.7, 0.6]}}}, "in_rev-vdW-DF2": {"apart": {"(MeCp)*": "C to 1 Ir (×5)", "cyclo[C(CH2)CHCHCHCH]*": "C to 1 Ir (×6)", "H*": "H to 2 Ir"}, "along_the_path": {"before": {"eV_against_the_top_on_the_structures_mesh": -0.53, "parting_C1–H3_Å": 1.1, "bonded": "C to 1 Ir (×5)"}, "top": {"eV_against_the_top_on_the_structures_mesh": 0.0, "parting_C1–H3_Å": 1.31, "bonded": "C to 1 Ir (×6); H to 1 Ir"}, "after": {"eV_against_the_top_on_the_structures_mesh": -0.51, "parting_C1–H3_Å": 2.17, "bonded": "C to 1 Ir (×6); H to 2 Ir"}}, "at_the_top": {"bonds_to_the_slab_Å": {"C1–Ir(s)": [2.3], "H3–Ir(s)": [1.77], "C5–Ir(s)": [2.19], "C6–Ir(s)": [2.14], "C8–Ir(s)": [2.22], "C10–Ir(s)": [2.24], "C12–Ir(s)": [2.14]}, "own_bonds_Å": {"C1–H3": 1.31, "C1–C5": 1.46, "C5–C6": 1.5, "C6–C8": 1.48, "C8–C10": 1.43, "C5–C12": 1.5, "C10–C12": 1.48}, "bader_charge_e": -0.05, "bader_charges_e": {"C1": -0.07, "C5": -0.07, "C6": -0.09, "C8": -0.08, "C10": -0.08, "C12": -0.09}, "work_function_eV": {"clean": 5.81, "with_it": 4.58}, "d_band_centre_of_the_bonded_atoms_when_clean_eV": -2.02, "largest_move_of_a_slab_atom_Å": 0.19, "wavenumbers_cm-1": "232i 118 134 138 248 326 346 392 417 561 600 608 747 795 809 815 831 881 911 918 953 959 1037 1063 1145 1198 1228 1258 1294 1342 1358 1407 1641 2983 3007 3011 3071 3097 3108", "structure_Å": "C1 0.00 0.00 2.48; H2 -0.92 -0.39 2.92; H3 -0.48 0.77 1.54; H4 0.44 0.84 3.03; C5 0.97 -1.01 2.04; C6 2.45 -0.77 2.06; H7 2.82 0.03 2.71; C8 3.06 -2.11 2.17; H9 4.06 -2.26 2.57; C10 2.03 -3.11 2.17; H11 2.16 -4.12 2.56; C12 0.70 -2.48 2.06; H13 -0.11 -2.84 2.71; Ir(s) 0.14 -0.20 0.19; Ir(s) 2.90 -0.19 0.05; Ir(s) 2.94 -2.99 0.13; Ir(s) 0.14 -2.95 0.05"}}, "run_times": ["a search for a fragment's poses with the learned potential PET-MAD (93 atoms): 516 s on 16 vCPUs (AMD EPYC).", "a search for a step's saddles with the learned potential PET-MAD (93 atoms): 708 s on 16 vCPUs (Intel Xeon).", "rev-vdW-DF2 search for a saddle and its ends in our DFT code, with the learned potential PET-MAD choosing the steps (93 atoms): 847 s on 16 vCPUs (AMD EPYC).", "rev-vdW-DF2 relaxation of a slab in our DFT code (80 atoms): 58 s on 16 vCPUs (Intel Xeon).", "rev-vdW-DF2 single point on a slab in our DFT code, with a search for lower electronic states, 3 runs (80 to 93 atoms): 29 to 641 s each on 16 vCPUs (AMD EPYC).", "r²SCAN+rVV10 single point on a slab in our DFT code, with a search for lower electronic states, 2 runs (80 to 93 atoms): 193 to 810 s each on 16 vCPUs (AMD EPYC, Intel Xeon).", "optB88-vdW single point on a slab in our DFT code, with a search for lower electronic states, 2 runs (80 to 93 atoms): 49 to 106 s each on 16 vCPUs (AMD EPYC, Intel Xeon).", "RPBE single point on a slab in our DFT code, with a search for lower electronic states, 2 runs (80 to 93 atoms): 56 to 192 s each on 16 vCPUs (AMD EPYC, Intel Xeon).", "searches for saddles and their ends with a learned potential, and not DFT (93 atoms): 24 s on one shared H100.", "rev-vdW-DF2 force constants of an adsorbate by finite differences in our DFT code, 3 runs (93 atoms): 489 to 2,102 s each on 16 vCPUs (AMD EPYC, Intel Xeon)."]}